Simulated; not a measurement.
{"property": "structure and energy of a dislocation's core", "host": "Ru", "host_structure": "hcp", "dislocation": "prismatic ⟨a⟩ edge dislocation", "burgers_vector": "1/3⟨11-20⟩, 2.69 Å long", "line": "[0001]", "glide_plane": "{1-100}", "series": "The prismatic ⟨a⟩ edge dislocation by host and by form, and the dislocations of Ru.", "cell": "A periodic cell of 324 atoms, 4.2 Å long along the line, has two straight dislocations of opposite sign. Each lies 21 Å from the nearest other, and the cell was strained to cancel its mean normal stresses across the line, which leaves shear stresses of up to 0.3 GPa. Like dislocations repeat every 37 Å on a glide plane, which makes a split or spread core narrower than a lone one.", "method": "Plane-wave PAW DFT, at 0 K, with no vibrations or spin–orbit coupling. Every run has a cutoff of 330 eV (the middle of its fade, and below the program's default for many elements), with the DFT code's larger frozen core for Ru, and Gaussian smearing of 0.25 eV. PBEsol relaxed the structures, at its own lattice. The values in r²SCAN and RPBE are single points on those, scaled to each one's own volume. Each supercell's energy follows the DFT code's search for lower electronic states, magnetic ones included. Forces are under 0.005 eV/Å on a 1×1×4 k-mesh that is shifted by a quarter step. The final energies are on nine shifted meshes, of 1×1×10 in PBEsol, r²SCAN and RPBE. Their mean stands for one with 3×3 points across the line, and twice as many along it as each has.", "search": "Classical potentials, fitted to other crystals of this sort or to this one, relaxed 60 starts from elasticity, some after heating. DFT relaxed 2 of their lowest results. Only neutral cells of this period were tried.", "definition": "Energies are for each Å of one dislocation, as the mean of the two. The excess is over the same atoms in the perfect crystal, and depends on this cell. The core's energy is that less the array's anisotropic elastic energy, for unsplit dislocations with a core radius of b. So it includes the splitting, whose width this cell sets. The excess volume is the cell's over the crystal's for the same atoms, at the crystal's length along the line. It includes the change that would cancel the final meshes' mean normal stresses across the line, by linear elasticity.", "known_errors": "Three cores were compared with electron micrographs, within a check that failed on semiconductors. r²SCAN makes Al's Lomer core compact, as seen. In PBEsol, Ti's prismatic edge is 7% too narrow, and the partials of Al's 60° dislocation are 24% too far apart (18–36% by other fits, with 30% allowed). Energies, bond lengths and all other cores, including every bcc one, are unchecked. In 8 split or spread cores, a cell with about a third fewer atoms raised the core's energy by 0.02 eV/Å (13%) on average, so a lone dislocation's is probably much lower, as the cell squeezes the splitting. Those tests of size had coarser k-meshes. The structure and its widths are from the relaxation's coarse mesh. In 58 tests of r²SCAN, PBEsol and RPBE on small cells, these settings gave forces within 0.5% of those at 600 eV with the default cores.", "excess_energy_eV_per_ang": {"PBEsol": 2.271, "r²SCAN": 2.192, "RPBE": 2.007}, "agreement": "They span 0.264 eV/Å, or 12% of their mean size.", "in_PBEsol": {"core_energy_eV_per_ang": 0.578, "elastic_energy_eV_per_ang": 1.693, "prefactor_K_eV_per_ang": 1.01, "excess_volume_ang3_per_ang": 3.9, "crystal": {"lattice_ang": {"a": 2.691, "c": 4.248}, "stiffness_GPa": {"C11": 626, "C12": 201, "C13": 187, "C33": 705, "C44": 206}}}, "structure_in_PBEsol": {"about": "z is along the line, and y normal to {1-100}. The atoms nearest to a core are given as element, x, y and z in Å from its middle, and Löwdin charge in e (less the cell's mean).", "cell_ang": [[36.56, 0.0, 0.0], [1.28, 27.99, 0.0], [0.0, 0.0, 4.25]], "one of the two cores": {"atoms_unlike_the_crystal's_by_common_neighbour_analysis_in_4.25_ang_of_line": {"bcc": 1, "other": 9}, "least_and_greatest_Voronoi_volume_percent_over_the_crystal's": [-5.0, 21.0], "x_ang_at_which_the_edge_component's_slip_reaches_10_25_50_75_and_90_percent": [-6.8, -3.3, -0.2, 2.2, 7.1], "atoms": ["Ru 0.40 -0.39 0.00 -0.02", "Ru -2.02 -0.45 0.00 0.00", "Ru 2.89 -0.41 0.00 0.00", "Ru -4.53 -0.33 0.00 0.00", "Ru -1.12 1.20 2.12 -0.05", "Ru 2.33 1.19 2.13 -0.03", "Ru -0.82 -1.35 2.13 0.02", "Ru 1.69 -1.30 2.13 0.01", "Ru 5.43 -0.21 0.00 0.00", "Ru -3.34 -1.24 2.12 0.00", "Ru 4.23 -1.11 2.12 0.00", "Ru -4.07 1.25 2.12 -0.02", "Ru -7.11 -0.17 0.00 0.00", "Ru -5.88 -1.05 2.12 0.00", "Ru 5.12 1.36 2.12 0.00", "Ru 6.80 -0.93 2.12 0.00", "Ru 0.69 1.99 0.00 0.00", "Ru 8.06 -0.07 0.00 0.00", "Ru -2.60 2.02 0.00 0.01", "Ru -6.88 1.40 2.12 0.00", "Ru 3.66 2.06 0.00 0.01", "Ru -8.48 -0.89 2.12 0.00", "Ru -9.75 -0.04 0.00 0.00", "Ru 7.89 1.49 2.12 0.00", "Ru 9.43 -0.79 2.12 0.00", "Ru -5.43 2.10 0.00 0.01", "Ru 10.72 0.05 0.00 0.00", "Ru 6.46 2.18 0.00 0.01", "Ru 1.72 -2.80 0.00 0.00", "Ru -9.63 1.52 2.12 0.00", "Ru 4.30 -2.64 0.00 0.00", "Ru -3.38 -2.75 0.00 0.00", "Ru -0.82 -2.87 0.00 -0.01", "Ru -11.11 -0.77 2.12 0.00", "Ru -5.96 -2.59 0.00 0.00", "Ru 6.88 -2.48 0.00 0.00", "Ru -8.22 2.22 0.00 0.01", "Ru 12.09 -0.68 2.12 0.00", "Ru 10.63 1.60 2.12 0.00", "Ru -12.41 0.07 0.00 0.00"]}}, "run_times": ["PBEsol relaxations of a clean dipole's atoms and cell, in the DFT code, 2 runs (324 atoms): 103 to 107 s each on one H200.", "PBEsol single point of a clean dipole, with a search for lower electronic states, in the DFT code, 9 runs (324 atoms): 62 to 69 s each on one H100.", "r²SCAN single point of a clean dipole, with a search for lower electronic states, in the DFT code, 9 runs (324 atoms): 113 to 126 s each on one H100.", "RPBE single point of a clean dipole, with a search for lower electronic states, in the DFT code, 9 runs (324 atoms): 65 to 75 s each on one H100."]}